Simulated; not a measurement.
{"property": "capture of carriers at a defect's level", "host": "β-Ga₂O₃", "formula": "Ga2O3", "space_group": "C2/m", "defect": "C on a site of O next to Ti on a site of Ga", "symbol": "C_O–Ti_Ga", "level": "(0/-1)", "lies_on": "site 2 of Ga's 2 kinds (6 O at a mean 2.00 Å in the crystal) and site 2 of O's 3 kinds (4 Ga at a mean 2.01 Å in the crystal)", "method": "Every value is calculated by DFT, and not measured, in our plane-wave PAW DFT code. Each is under its method's name: the screened hybrid HSE06; DD-r²SCAN, which is r²SCAN with a share of 1/ε∞ = 0.265 of unscreened exact exchange; the middle-range hybrid HISS; or plain r²SCAN, whose gap is too narrow. The cell has 170 sites, on r²SCAN's lattice, with one mean-value k-point and smooth cutoffs centred on 510 eV (HSE06 and HISS) and 540 eV (DD-r²SCAN and r²SCAN). Each charge's start came from a search of many sites, shapes and spins in r²SCAN and HSE06, on an earlier build. HSE06 relaxed those starts. To find two states that a downhill path joins, one charge's structure is then given the other charge and relaxed. Each method relaxed both states at those spins, and followed each along the line through the minima, with closed shells kept unpolarised. Lower electronic states were searched for at both minima's structures, and not at the other points. The points take a looser SCF tolerance than the default, which moved a test's energy by under 0.2 meV. Where the carrier leaves its orbital on the defect, the difference of the two curves is extended as a straight line. Levels have Kumagai and Oba's correction (Phys. Rev. B 89, 195205), and count from that method's own band edges. The ions beyond the cell are added, as a second vibration that a point charge displaces, to the relaxation energies, Huang–Rhys factors, light, barriers and cross-sections. Cross-sections follow Alkauskas, Yan and Van de Walle (Phys. Rev. B 90, 075202), on each method's anharmonic curves. All take HSE06's electron–phonon coupling with the bands within 26 meV of the edge, uncorrected for the cell's charge, and a point charge's Sommerfeld factor at HSE06's harmonic mean mass. That analysis is by our own code. There is no spin–orbit coupling, dispersion term, vibrational entropy or narrowing of the gap by vibrations.", "lab_check": {"result": "This kind missed most of the marks that were set before it was compared with measurements. Only its levels passed. The figures are HSE06's, mostly for Si, Ge and GaN, and no gate oxide or silicon nitride was checked.", "levels": "Passed in HSE06 and DD-r²SCAN, and missed in the other two. 55 of 57 were found, and missed by 0.13 eV on average (10% of the gap), and by up to 0.67. DD-r²SCAN's missed by 0.13, HISS's by 0.18 and r²SCAN's by 0.28. Differences within a host missed by 0.14 eV, which is 90% of their mean size, though those over 0.2 eV had the right sign in 93% of pairs. The only three in oxides (Ga₂O₃ and ZnO) were all about 0.4 eV too shallow (34 to 71% of their depth). HSE06's gaps of GaN and AlN are 8% too narrow, and the other hybrids' 5 to 16% too wide. Oxides' gaps may be further off.", "relaxation_energies": "Missed. 20 were too large by 0.17 eV on average (53% of the measured mean), as an offset and not a factor, and the other hybrids' were larger still. In GaN about 0.07 eV of that comes from how the measured ones are defined. Changes within a host were good to 28%, and those over 0.1 eV had the right sign in 96% of pairs. Ten phonon energies were 37% too low, largely as they leave out the ions beyond the cell.", "light": "Missed. All 16 energies were too low, by 0.45 eV on average (17%; DD-r²SCAN's missed by 12% and HISS's by 11%) and by up to 1.3 in ZnO, though changes over 0.2 eV within a host all had the right sign. Ten widths in GaN were within 11% on average, but their order was unreliable.", "cross_sections": "Missed badly. 30 of 44 got a value. The 16 that release under three times their relaxation energy were off by a median factor of 10, and by up to 10⁵. The other 14 were off by a median factor of about 6,000, and by up to 10¹⁰ or more, nearly all too low, as were all 7 at attractive centres.", "barriers": "Missed. The cross-sections' own had a value for only 11, which missed by 0.02 eV on average, or as much as their size. Of the 16 classical barriers on the curves, 8 were under 0.1 eV, and the rest were 0.12 to 2.3 eV. So a high barrier or a small cross-section here doesn't show that the real capture is slow."}, "known_error": "A random sample, of 69 levels of 25 defects, was repeated in HSE06 in a cell about twice as large, at one k-point. In gaps over 2 eV the levels moved by 0.3% of the gap on average, the relaxation energies by 1.5% of their mean and the barriers by 5% of theirs. In narrower gaps those were 1.3%, 7% and 27%, the last mostly in a few cases. Cross-sections typically moved under twofold, but at worst by over 10⁵ (in Ge). By the later, fuller set of those repeats, about one in nine distances between the minima, and one in seven Huang–Rhys factors, moved by 10% or more. Searching 26 crossings in all coordinates changed their barriers by about 20% of their mean, and lowered 5 by over 0.1 eV. In a small cell, VASP's HSE06 repeated 172 sums of the two relaxation energies to 0.3% of their mean in the wider gaps, and to 0.5% in the narrower. In one more it ended in another electronic state, and was 55% higher. A barrier that rests on an extended curve is rough. Searching 61 defects again, with three times the random moves, found a lower state at 7 of their 183 stable charges (4%).", "definitions": "Q is the mass-weighted distance along the straight line from the higher charge's minimum (x = 0) to the lower's (x = 1). A charge's relaxation energy is its energy at the other's structure above its own minimum. Its phonon energy is from the cell's curvature along Q about that minimum, and its Huang–Rhys factor counts the phonons in its relaxation. A barrier on the curves is the least classical energy at which the two states meet, with the carrier at its band's edge. Tunnelling or a crossing off the line can make a real activation energy far lower, and a repulsive centre's field adds to it. Marcus's is (released − λ)²/4λ, for the mean relaxation energy λ, where the two are within twofold. A capture is inverted if it releases more than the final charge's relaxation energy. Light's energies are vertical ones, between the level and that band's edge. They're given where they lie in the gap and both charges keep the carrier on the defect, and don't show that it glows. A width is at half height, for a Gaussian. It takes one vibration along the line for all those in the cell, and so is narrower than they would give wherever soft and stiff ones both take part. A cross-section is for direct capture by many phonons alone, into one final structure, and is the coefficient over √(3kT/m), with the density-of-states mass. It leaves out capture through excited or hydrogen-like states, other vibrations, Auger capture and light, so a real one can be far larger. The carrier is taken to be in its band, though many oxides trap holes by themselves. A host's atom between the sites, with an empty site beside it, has sometimes just swung aside by about 1 Å, with its bonds whole. A small v is a vacancy.", "notes_with_values_in_HSE06_unless_they_name_another_method": ["In this host HSE06 traps a hole with no defect, about 0.24 eV from its band's edge. So a defect binds one only by as much as its level is deeper than that.", "Some of these results are doubtful; see the notes after them."], "band_gap_eV": {"HSE06": 4.21, "DD-r²SCAN": 5.54, "HISS": 5.39, "r²SCAN": 3.02}, "level_above_valence_band_eV": {"HSE06": 2.56, "DD-r²SCAN": 3.37, "HISS": 3.25, "r²SCAN": 1.83}, "distance_between_the_minima_u½Å": {"HSE06": 1.86, "DD-r²SCAN": 2.2, "HISS": 2.3, "r²SCAN": 1.99}, "longest_move_of_an_atom_Å": {"HSE06": 0.12, "DD-r²SCAN": 0.14, "HISS": 0.16, "r²SCAN": 0.11}, "part_of_each_relaxation_energy_from_ions_beyond_the_cell_eV": 0.3, "states": [{"charge": 0, "net_spin_μB": 1, "structure_in_HSE06": "One C lies on a 4-fold site of O, with 3 Ga at 1.91 to 2.06 Å and 1 Ti at 2.10 Å. One Ti lies on a 6-fold site of Ga, with 5 O at 1.84 to 2.20 Å and 1 C at 2.10 Å. Those two atoms are 2.10 Å apart.", "relaxation_energy_eV": {"HSE06": 0.97, "DD-r²SCAN": 1.06, "HISS": 1.12, "r²SCAN": 0.88}, "phonon_energy_meV": {"HSE06": 40, "DD-r²SCAN": 36, "HISS": 36, "r²SCAN": 36}, "Huang_Rhys_factor": {"HSE06": 21.0, "DD-r²SCAN": 25.0, "HISS": 26.0, "r²SCAN": 20.0}}, {"charge": -1, "net_spin_μB": 0, "structure_in_HSE06": "One C lies on a 4-fold site of O, with 3 Ga at 1.88 to 2.00 Å and 1 Ti at 1.92 Å. One Ti lies on a 6-fold site of Ga, with 5 O at 1.89 to 2.22 Å and 1 C at 1.92 Å. Those two atoms are 1.92 Å apart.", "relaxation_energy_eV": {"HSE06": 1.03, "DD-r²SCAN": 1.22, "HISS": 1.29, "r²SCAN": 0.94}, "phonon_energy_meV": {"HSE06": 44, "DD-r²SCAN": 43, "HISS": 43, "r²SCAN": 38}, "Huang_Rhys_factor": {"HSE06": 20.0, "DD-r²SCAN": 25.0, "HISS": 27.0, "r²SCAN": 21.0}}], "electron_capture": {"reaction": "C_O–Ti_Ga(0) + e⁻ → C_O–Ti_Ga(-1)", "centre": "neutral", "energy_released_eV": {"HSE06": 1.65, "DD-r²SCAN": 2.18, "HISS": 2.14, "r²SCAN": 1.2}, "barrier_on_the_curves_eV": {"HSE06": 0.09, "r²SCAN": 0.02}, "Marcus's_barrier_eV": {"HSE06": 0.11, "DD-r²SCAN": 0.24, "HISS": 0.18, "r²SCAN": 0.02}, "emitted_light_eV": {"HSE06": 0.62, "DD-r²SCAN": 0.96, "HISS": 0.85, "r²SCAN": 0.26}, "its_width_at_0_K_eV": {"DD-r²SCAN": 0.57, "HISS": 0.59}, "absorbed_light_that_frees_the_carrier_eV": {"HSE06": 2.62, "DD-r²SCAN": 3.23, "HISS": 3.25, "r²SCAN": 2.08}, "direct_multiphonon_cross_section_at_300_K_cm²": {"HSE06": 4e-16, "DD-r²SCAN": 5.3e-17, "HISS": 1.7e-16, "r²SCAN": 2.9e-15}, "its_range_among_the_hybrids_in_decades": 0.9, "in_HSE06": {"coupling_eV_per_u½Å": 0.029, "coupling_taken_at": "C_O–Ti_Ga(-1)", "Sommerfeld_factor_at_300_K": 1.0, "coefficient_at_300_K_cm³_per_s": 9e-09, "cross_section_cm²": {"150 K": 3.5e-16, "450 K": 5.1e-16}, "its_activation_energy_near_300_K_eV": 0.01}}, "hole_capture": {"reaction": "C_O–Ti_Ga(-1) + h⁺ → C_O–Ti_Ga(0)", "centre": "attractive", "energy_released_eV": {"HSE06": 2.56, "DD-r²SCAN": 3.37, "HISS": 3.25, "r²SCAN": 1.83}, "barrier_rests_on_an_extended_curve_in": "DD-r²SCAN, HISS and r²SCAN", "Marcus's_barrier_eV": {"HSE06": 0.61, "DD-r²SCAN": 1.09, "HISS": 0.87, "r²SCAN": 0.23}, "emitted_light_eV": {"HSE06": 1.59, "DD-r²SCAN": 2.31, "HISS": 2.14, "r²SCAN": 0.94}, "its_width_at_0_K_eV": {"HSE06": 0.52, "DD-r²SCAN": 0.51, "HISS": 0.52, "r²SCAN": 0.49}, "absorbed_light_that_frees_the_carrier_eV": {"HSE06": 3.59, "DD-r²SCAN": 4.58, "HISS": 4.55, "r²SCAN": 2.77}, "doubts_on_the_cross_section": "An attractive centre often captures much faster through its hydrogen-like states.", "direct_multiphonon_cross_section_at_300_K_cm²": {"HSE06": 2.2e-20, "DD-r²SCAN": "under 1e-24", "HISS": "under 1e-24", "r²SCAN": 1e-16}, "in_HSE06": {"coupling_eV_per_u½Å": 0.01, "coupling_taken_at": "C_O–Ti_Ga(0)", "Sommerfeld_factor_at_300_K": 28.0, "coefficient_at_300_K_cm³_per_s": 1.3e-13, "cross_section_cm²": {"150 K": 8.8e-21, "450 K": 1e-19}, "its_activation_energy_near_300_K_eV": 0.08}}, "agreement_between_methods": {"the_level_lies": {"in the gap's upper half": "HSE06, DD-r²SCAN, HISS and r²SCAN"}, "the_lower_barrier_on_the_curves_is": {"the electron's": "HSE06, DD-r²SCAN, HISS and r²SCAN"}, "the_electron's_capture_is": {"inverted": "HSE06, DD-r²SCAN, HISS and r²SCAN"}, "the_hole's_capture_is": {"inverted": "HSE06, DD-r²SCAN, HISS and r²SCAN"}, "range_of_λ_among_the_hybrids_as_percent_of_its_mean": 18}, "atoms_in_HSE06": {"orbital_that_takes_the_carrier": "By Löwdin's projections at x = 0.5 and one k-point, which can make like atoms differ, it has 53% on C1 (mostly p) and 18% on Ti1 (mostly d), and 1% on the half of the atoms that is furthest from the defect.", "bonds_and_near_distances_that_change_most_Å_from_0_to_-1": ["C1–Ti1 2.103 → 1.916", "O2–Ti1 1.958 → 2.132", "Ga4–O2 1.975 → 1.904", "Ga3–C1 2.061 → 2.005", "Ga2–O3 2.318 → 2.374", "Ga5–O3 2.064 → 2.014"], "columns": "atom | place at x = 0, in Å from the defect's middle | move to x = 1, in Å | moments at x = 0 and 1, in μB | Bader charges likewise", "nearest_atoms": ["C1 | 0.11 0.72 -0.76 | 0.01 -0.06 0.05 | 0.53 0.00 | -1.37 -1.65", "Ti1 | -0.11 -0.72 0.76 | 0.04 0.07 -0.09 | 0.15 0.00 | 2.36 2.26", "O1 | -0.43 0.63 1.97 | -0.02 0.03 0.00 | 0.00 0.00 | -1.28 -1.31", "Ga1 | 1.51 0.71 -2.06 | -0.04 -0.02 0.05 | 0.04 0.00 | 1.80 1.77", "O2 | -0.33 -2.33 1.86 | -0.02 -0.07 0.01 | 0.02 0.00 | -1.31 -1.35", "O3 | -1.96 -0.96 0.10 | -0.01 -0.03 -0.01 | 0.00 0.00 | -1.34 -1.35", "O4 | 1.85 -0.81 1.02 | 0.03 -0.01 0.03 | 0.01 0.00 | -1.32 -1.33", "Ga2 | -1.72 0.68 -1.53 | 0.06 0.05 0.00 | 0.04 0.00 | 1.90 1.87", "Ga3 | 0.01 2.22 0.65 | -0.01 -0.03 -0.07 | 0.05 0.00 | 1.93 1.89", "O5 | 0.13 -2.33 -0.72 | 0.01 -0.05 0.00 | 0.01 0.00 | -1.35 -1.36", "O6 | -1.92 2.29 0.02 | -0.04 0.06 -0.01 | 0.04 0.00 | -1.33 -1.35", "Ga4 | -0.02 -3.87 0.67 | 0.00 0.01 0.03 | 0.00 0.00 | 2.05 2.05", "Ga5 | -1.77 -2.38 -1.40 | 0.01 0.02 0.01 | 0.00 0.00 | 2.06 2.06"]}, "curves_in_HSE06": {"columns": "x | Q in u½Å | the cell's energy in eV above its own minimum, of C_O–Ti_Ga(0) | of C_O–Ti_Ga(-1). Brackets mark a point that the curve leaves out, as one charge's electrons are changing their state there or before it, and a dash one that wasn't obtained.", "points": ["-1.89 | -3.52 | 2.629 | (5.513)", "-1.42 | -2.64 | 1.418 | 3.973", "-0.94 | -1.76 | 0.609 | 2.613", "-0.46 | -0.85 | 0.141 | 1.504", "0.00 | 0.00 | 0.000 | 0.728", "0.25 | 0.47 | 0.042 | 0.418", "0.50 | 0.93 | 0.167 | 0.190", "0.75 | 1.40 | 0.377 | 0.049", "1.00 | 1.86 | 0.675 | 0.000", "1.43 | 2.66 | 1.397 | 0.152", "1.84 | 3.43 | 2.363 | 0.619", "2.24 | 4.17 | 3.562 | 1.423", "2.64 | 4.91 | (4.933) | 2.628"]}, "host_crystal": {"primitive_cell_Å": ["0.0000 3.0398 0.0000", "-1.3888 0.0000 5.6410", "6.1283 -1.5199 0.0022"], "supercell_matrix": [[-2, -2, -1], [-4, 1, 0], [1, -1, -2]], "nearest_image_Å": 12.6, "means_over_directions_in_r²SCAN": {"optical_permittivity": 3.78, "static_permittivity": 11.0, "mean_longitudinal_optical_phonon_meV": 80}, "masses_of_one_band_and_valley_in_HSE06": {"electron": {"density_of_states": 0.27, "harmonic_mean": 0.27}, "hole": {"density_of_states": 3.7, "harmonic_mean": 3.6}}}, "notes_on_the_results": {"notes_with_values_in_HSE06_unless_they_name_another_method": ["This C_O–Ti_Ga(0) lies 0.59 eV above the lowest that was found at that charge, which lies on site 2 of Ga's 2 kinds (6 O at a mean 2.00 Å in the crystal) and site 3 of O's 3 kinds (3 Ga at a mean 1.87 Å in the crystal). The level between the two charges' lowest states, which needs a change of site, is at 3.15 eV from the valence band's edge.", "C_O–Ti_Ga(0) is never the lowest charge (a negative U), by at least 0.08 eV: +1 and -1 are equal at 3.23 eV from the valence band's edge, though their lowest states and its own aren't all on one kind of site."]}, "run_times": ["HSE06 relaxation and search for lower electronic states in our DFT code, 4 runs (170 atoms): 24 to 41 s each on one H100.", "HSE06 in our DFT code: both charges' relaxations, the points of both curves, and the searches for lower electronic states (170 atoms): 237 s on one H100.", "HSE06 relaxation of the perfect supercell, and band edges in the primitive cell, in our DFT code (170 atoms): 19 s on one H200.", "HSE06 electron–phonon couplings with the band edges in our DFT code (170 atoms): 182 s on one H100.", "DD-r²SCAN in our DFT code: both charges' relaxations, the points of both curves, and the searches for lower electronic states (170 atoms): 319 s on one H100.", "DD-r²SCAN relaxation of the perfect supercell, and band edges in the primitive cell, in our DFT code (170 atoms): 17 s on one H200.", "HISS in our DFT code: both charges' relaxations, the points of both curves, and the searches for lower electronic states (170 atoms): 332 s on one H100.", "HISS relaxation of the perfect supercell, and band edges in the primitive cell, in our DFT code (170 atoms): 51 s on one H200.", "r²SCAN in our DFT code: both charges' relaxations, the points of both curves, and the searches for lower electronic states (170 atoms): 927 s on 32 vCPUs (Intel Xeon 6975P-C).", "r²SCAN relaxation of the perfect supercell, and band edges in the primitive cell, in our DFT code (170 atoms): 20 s on 32 vCPUs (AMD EPYC)."]}